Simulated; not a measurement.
{"formula": "Mg2TeSe", "space_group": "P3m1", "property": "Seebeck coefficient against doping and temperature", "of": {"carriers": "holes"}, "method": {"name": "Boltzmann equation at a constant relaxation time, on HSE06's bands with spin–orbit coupling, as our own script fitted them to its levels and r²SCAN's", "program": "The DFT code and BoltzTraP2 26.3.1", "known_error": "In our only tests with gaps over 1 eV in r²SCAN, on three oxides and TiCoSb, whose gaps reach 2.2 eV, it fell short of all 14 measured coefficients, typically by a third."}, "notes": ["BoltzTraP2 interpolated the bands from 128 k-points that symmetry leaves distinct, and misses further points near the edges by about 1 meV.", "Each mass is that of one parabolic band with as many holes and the same conductivity or Seebeck coefficient.", "While one sign of carrier conducts, the coefficient depends on how the relaxation time changes with energy, and not on its length. The second set of values has scattering in proportion to the density of states, which in doped crystals missed measurements by more, nearly always falling short, and sometimes had the wrong sign.", "The highest power factor is sought among the dopings of 10¹⁷ to 10²¹ per cm³ that give the coefficient the carriers' own sign, and leave the Fermi level within 0.5 eV of the gap.", "Doping only moves the Fermi level in the static crystal's bands, which is crude at 10²¹ per cm³. Phonon drag and polarons are left out, and whether the crystal can be so doped or so heated isn't calculated.", "The remaining notes are on the crystal's structure and ground state.", "The gap in r²SCAN+rVV10 is typically 20 to 30% too narrow, by our tests.", "With spin–orbit coupling a gap in r²SCAN+rVV10 is usually too narrow, so it needn't be nearer the real one than the gap without."], "caution": "Some of these results are doubtful; see the notes after them.", "values": {"net_doping_per_cm3": [1e+18, 1e+19, 1e+20, 1e+21], "seebeck_coefficient_microvolt_per_K": {"300 K": [488, 293, 117, 23], "600 K": [569, 372, 180, 53], "900 K": [618, 420, 227, 85]}, "seebeck_coefficient_with_scattering_by_density_of_states_microvolt_per_K": {"300 K": [425, 234, 84, 0], "600 K": [521, 324, 140, 10], "900 K": [570, 372, 180, 28]}, "seebeck_coefficient_by_axis_microvolt_per_K": {"a": {"300 K": [489, 294, 118, 22], "600 K": [569, 372, 180, 50], "900 K": [618, 420, 226, 81]}, "c": {"300 K": [441, 246, 76, 89], "600 K": [555, 359, 192, 148], "900 K": [677, 482, 306, 179]}}, "conductivity_over_relaxation_time_1e18_per_ohm_m_s": {"300 K": [0.048, 0.48, 4.3, 21], "600 K": [0.04, 0.39, 3.6, 21], "900 K": [0.033, 0.33, 3.1, 21]}, "conductivity_over_relaxation_time_by_axis_1e18_per_ohm_m_s": {"a": {"300 K": [0.071, 0.7, 6.3, 31], "600 K": [0.059, 0.58, 5.4, 31], "900 K": [0.049, 0.49, 4.6, 30]}, "c": {"300 K": [0.0025, 0.023, 0.14, 1.3], "600 K": [0.0015, 0.015, 0.12, 1.7], "900 K": [0.0014, 0.014, 0.13, 2.0]}}, "fermi_level_below_the_valence_band_top_eV": {"300 K": [-0.08, -0.02, 0.07, 0.32], "600 K": [-0.22, -0.1, 0.04, 0.31], "900 K": [-0.39, -0.21, -0.01, 0.29]}, "conductivity_mass_in_electron_masses": {"300 K": [0.58, 0.59, 0.66, 1.3], "600 K": [0.71, 0.72, 0.77, 1.3], "900 K": [0.85, 0.85, 0.9, 1.3]}, "seebeck_mass_in_electron_masses": {"300 K": [0.96, 0.96, 0.94, 0.78], "600 K": [0.9, 0.9, 0.87, 0.89], "900 K": [0.88, 0.88, 0.87, 0.99]}, "highest_power_factor_over_relaxation_time_1e10_W_per_m_K2_s": {"300 K": 6.3, "600 K": 12, "900 K": 18}, "doping_at_that_power_factor_per_cm3": {"300 K": 6e+19, "600 K": 1e+20, "900 K": 2e+20}, "seebeck_coefficient_at_that_power_factor_microvolt_per_K": {"300 K": 155, "600 K": 171, "900 K": 168}, "gap_of_these_bands_eV": 2.38}, "structure": {"cell": {"a": 4.38, "c": 7.116}, "sites": [["Mg", "1a", 0, 0, 0], ["Mg", "1b", "1/3", "2/3", 0.4598], ["Te", "1a", 0, 0, 0.6073], ["Se", "1b", "1/3", "2/3", 0.0989]], "relaxed_in": "r²SCAN+rVV10", "starting_structure": "a calculated one from the Alexandria database"}, "ground_state": {"method": "r²SCAN+rVV10", "program": "dft", "energy_above_hull_meV_per_atom": 35, "magnetic_order": "none"}, "notes_on_the_results": {"notes": ["The bands are r²SCAN's, corrected by a fit to HSE06's own levels at 52 k-points. Near the edges the fit misses a point that is left out of it by about 1 meV, on average.", "The bands have a gap of 2.38 eV, against a gap of 2.19 eV in r²SCAN with spin–orbit coupling.", "Within 0.3 eV of their top, the valence bands have maxima at Γ (one valley).", "The values without an axis are for grains of all orientations side by side. It can conduct under 5% as well along c as it does at best, so the coefficient there is of little use.", "The remaining notes are on the crystal's structure and ground state.", "Another structure of this formula, one from Alexandria in space group I-42d, lies 12 meV per atom below the crystal."]}, "run_times": {"this_property": ["r²SCAN single point, 2 runs (4 atoms): 6 s (108 k-points) and 11 s (450 k-points) on 4 vCPUs (AMD EPYC).", "r²SCAN single point with band energies, 2 runs (4 atoms, 108 k-points): 6 s (bands at 7 k-points) and 11 s (bands at 68 k-points) on 4 vCPUs (AMD EPYC).", "r²SCAN+SOC single point with band energies, 4 runs (4 atoms, 108 k-points): from 13 s (bands at 12 k-points) to 21 s (bands at 55 k-points) on 4 vCPUs (AMD EPYC), summing to 75 s.", "Gaussian-process model of a hybrid's correction to the bands, 3 runs: 1 to 2 s each on 4 vCPUs (AMD EPYC), summing to 4 s.", "HSE06+SOC single point with band energies, 2 runs (4 atoms, 75 k-points, light settings): 80 s (bands at 22 k-points) and 2.4 min (bands at 18 k-points) on 16 vCPUs (Intel Xeon).", "BoltzTraP2, band interpolation and Boltzmann transport (4 atoms, 8 bands, 128 irreducible k-points): 6 s on 4 vCPUs (AMD EPYC).", "BoltzTraP2, band interpolation and search for valleys (4 atoms, 8 bands, 128 irreducible k-points): 3 s on 4 vCPUs (AMD EPYC).", "Together these used 68 vCPU-minutes."]}}